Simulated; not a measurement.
{"property": "core-level binding energies and their shifts (XPS)", "surface": "β-Si₃N₄(0001) with 6.0 NH₂ and 6.0 NH per nm²", "species": "What this step leaves on the surface.", "step": "Ligand's removal by a hydrogen atom, on β-Si₃N₄(0001) with 6.0 NH₂ and 6.0 NH per nm²: first SiCl₄ binds at N–H and loses Cl as HCl; and in this step an H atom takes the grafted group's Cl, as HCl", "equation": "N–SiCl₃* + H → N–SiCl₂* + HCl", "notation": "A star marks what is bound to the surface. The atoms before a grafted atom count the surface's hydrogens that its ligands have taken, and it may be bonded to more.", "molecules": ["SiCl₄, silicon tetrachloride", "H, hydrogen atom", "HCl, hydrogen chloride"], "structure_from": "r²SCAN+rVV10 in our DFT code relaxed it, after a search with a learned potential. In that functional the step's energy is +0.22 eV, where a negative one is downhill. That doesn't show that the step occurs, and the product may have lower forms.", "series": ["Core levels after a step on several surfaces: first SiCl₄ binds at X–H and loses Cl as HCl; and in this step an H atom takes the grafted group's Cl, as HCl, changing the surface", "Core levels after a step on β-Si₃N₄(0001) with 6.0 NH₂ and 6.0 NH per nm²: first a precursor of Si binds at N–H and loses Cl as HCl; and in this step an H atom takes the grafted group's Cl, as HCl, changing the rest of the precursor"], "slab": "The slab was cut from the bulk crystal, with five atomic planes. Its lowest layers are held at the bulk's places, and their cut bonds are capped with H. Its top was annealed with the learned potential PET-MAD-S 1.6, and r²SCAN+rVV10 then chose among several forms. Here its cell has 46 Si, 69 N, 44 H and 2 Cl in all, on 1.50 nm², which makes 0.67 of the added species per nm². The crystal's own narrow channels run straight through the slab, to its held back.", "definition": "A binding energy is the energy that takes one electron out of that atom's core shell, with the other electrons relaxed and the nuclei held, as in the main line of an X-ray photoelectron spectrum (XPS). It counts from the clean face's vacuum level, with the substrate's own lines held where they are on the clean face, as spectra are aligned in practice. A measured spectrum counts from the sample's Fermi level, and so lies several eV lower, so it's the distances between the lines here, the substrate's included, that compare with one. A shift is this line less the other, so that a positive one is a higher binding energy. Its initial-state part is the change in the depth of the shell's Kohn–Sham level without a hole, and its final-state part is the rest, which is negative where the hole is better screened. Satellites, multiplets and vibrations are left out.", "method": "Plane-wave PAW DFT in VASP 6.6.1, in r²SCAN, HSE06 and PBEsol, all on that one structure, with a cutoff of 450 eV, real-space projectors, Gaussian smearing of 0.05 eV, the Γ point, and the Coulomb kernel cut off across the vacuum. The PAW files are Si_GW, N_GW, H and Cl_GW. Each energy is the difference of two self-consistent total energies, with and without the hole (ΔSCF). The hole is spherical and has no spin, and the rest of the core is frozen. The runs are spin-polarised, with the total moment held at 1 μB. The electron leaves the slab. Our own classical correction turns the thin slab, with a hole in every cell, into a thick solid with one hole. It treats the hole as a charge in a layered dielectric (after Komsa and Pasquarello, Phys. Rev. Lett. 110, 095505, 2013), whose permittivity is the slab's own answer to a field in r²SCAN. With a hole the bands' fillings are held, with few or no empty bands, so VASP's warnings of too few bands and of their order are expected. The energy is minimised until a step gains under 3 meV, or for at most 21 steps (twice, if those still gain over 30), in PBEsol from the ground state's orbitals, and then in each other functional from the last one's. That aims at the state which grows out of the ground state, though where the hole pulls an empty level down, electrons can drift into it. Charges are Bader's, from critic2, and count the hole's own. They're only a rough guide to a shift, since a hole makes its atom's basin swell, and the border between two atoms of one element moves easily. So a species' gain of Bader electrons overstates what the hole draws from the slab, most of all where its atom is bonded to the surface. A bond here is a distance within about 0.4 Å of the sum of two covalent radii. For H that is 0.3 Å, so a line's fragment may be named without an H that bridges to the surface.", "scale": "The calculation gives only differences, so each functional is made to match one measured line of each element, which no shift depends on: Si 2p3/2 at 107.1 eV in SiH4 gas (our estimate from the 107.3 eV that Ozaki et al., 2016 give for Si 2p, which we take for the doublet's centre); Cl 2p3/2 at 207.39 eV in HCl gas (as given by Beach, 1985); N 1s at 405.52 eV in NH3 gas (as given by Jana and Herbert, 2023).", "known_errors": "Our lab check was on OH, water and small molecules on oxides, half of them on TiO₂. r²SCAN missed 14 measured shifts between two lines of one element in one sample by 0.30 eV on average, or 11% of their mean size (HSE06 by 0.31 eV and PBEsol by 0.29 eV), and by 1.1 at most, and had the right sign in 14 of the 14 of 0.2 eV or more. It missed 4 distances between lines of unlike elements by 0.34 eV on average, or 0.16% (HSE06 by 0.26 eV and PBEsol by 0.53 eV), and by 0.5 at most. That met our own marks. It had no case like this one, with such a species on this sort of substrate, so these values' errors may be larger. On the molecules by which we chose the PAW files, r²SCAN's shifts differed on average from those of all-electron PySCF, whose whole core relaxes, by 0.18 eV for Si (7%; 6 molecules; 0.11 eV in the final-state part alone), 0.09 eV for Cl (3%; 7 molecules; 0.03 eV in the final-state part alone) and 0.04 eV for N (1%; 8 molecules; 0.02 eV in the final-state part alone). In tests on a few insulators and semiconductors, a line moved by 0.03 eV on average and 0.16 at most with the holes twice as far apart, at the same coverage (21 holes, in PBEsol); by 0.03 eV on average and 0.10 at most with a thicker slab (9 holes, in PBEsol); by 0.01 eV on average and 0.08 at most with a finer k-mesh (15 holes, in PBEsol); by 0.03 eV on average and 0.13 at most with a cutoff of 600 eV and exact projectors (9 holes, in r²SCAN). Between our thin slabs of one compound, the distance of the substrate's own lines from each other varies by up to about 0.4 eV (0.7 in SrTiO₃). No shift of a surface species from a free molecule was checked against measurements, and such a one also has the error of the face's vacuum level. The lines are for this coverage, and include the field of the species in the other cells. In three PBEsol tests outside metals, a quarter of the coverage moved a line by 0.14 to 0.37 eV, or 14 to 27% of the species' change to the vacuum level. A line also depends on its structure: bonds 0.02 Å shorter moved one molecule's Hf 4f by 0.22 eV.", "substrate": {"about": "Its own lines are of a hole on one atom near the clean slab's middle, which is only 4 Å under its outermost atoms, moved by their initial-state shifts to the mean of that element's atoms there.", "binding_energy_eV": {"Si 2p3/2": {"r²SCAN": 104.67, "HSE06": 104.68, "PBEsol": 104.55}, "N 1s": {"r²SCAN": 400.42, "HSE06": 400.44, "PBEsol": 400.55}}, "standard_deviation_of_those_atoms'_levels_in_r²SCAN_eV": {"Si": 0.05, "N": 0.1}, "electronic_permittivity_in_the_slab's_middle_in_r²SCAN": 4.1, "change_of_the_vacuum_level_from_the_clean_face's_in_r²SCAN_eV": 0.67}, "lines": [{"line": "Si 2p3/2", "atom": "Si1", "which_is": "Si in Cl2Si, bonded to 2 Cl, and to N of the surface", "atoms_like_it_with_itself": 1, "bond_lengths_ang": {"Cl": [2.07, 2.09], "surface N": [1.68]}, "height_over_the_clean_face's_outermost_heavy_atom_ang": 1.4, "doubt": "Its energy was slow to settle, probably as electrons drifted into a level that the hole pulls down. So every functional's value may include some or all of that transfer, and a measured line may be split, or lie higher. ", "binding_energy_eV": {"r²SCAN": 106.32, "HSE06": 106.53, "PBEsol": 106.09}, "shifts": [{"from": "the substrate's own line", "eV": {"r²SCAN": 1.65, "HSE06": 1.86, "PBEsol": 1.54}, "initial-state_part_in_r²SCAN_eV": 1.61, "final-state_part_in_r²SCAN_eV": 0.04}, {"from": "free SiCl4's Si bonded to 4 Cl", "eV": {"r²SCAN": -3.88, "HSE06": -3.74, "PBEsol": -3.89}, "initial-state_part_in_r²SCAN_eV": -2.61, "final-state_part_in_r²SCAN_eV": -1.27}], "in_r²SCAN": {"bader_charge_without_and_with_the_hole_e": [2.19, 1.87], "species'_gain_of_bader_electrons_with_the_hole": 0.62, "moment_without_and_with_the_hole_muB": [0.27, 0.19], "correction_for_the_hole's_images_already_included_eV": 2.2}}, {"line": "Cl 2p3/2", "atom": "Cl2", "which_is": "Cl in Cl2Si, bonded to Si", "atoms_like_it_with_itself": 2, "bond_lengths_ang": {"Si": [2.07]}, "height_over_the_clean_face's_outermost_heavy_atom_ang": 2.6, "binding_energy_eV": {"r²SCAN": 204.04, "HSE06": 204.05, "PBEsol": 203.92}, "shifts": [{"from": "free SiCl4's Cl bonded to Si", "eV": {"r²SCAN": -2.68, "HSE06": -2.68, "PBEsol": -2.78}, "initial-state_part_in_r²SCAN_eV": -1.41, "final-state_part_in_r²SCAN_eV": -1.27}], "in_r²SCAN": {"bader_charge_without_and_with_the_hole_e": [-0.76, -0.01], "species'_gain_of_bader_electrons_with_the_hole": 0.25, "range_of_the_like_atoms'_initial-state_shifts_from_this_one_eV": [0.0, 0.07], "correction_for_the_hole's_images_already_included_eV": 2.37}}, {"line": "N 1s", "atom": "N3", "which_is": "surface N bonded to H and Si, and to Si of the species", "atoms_like_it_with_itself": 1, "bond_lengths_ang": {"H": [1.03], "Si": [1.74], "species Si": [1.68]}, "hydrogen_bonds": ["donated to N, 1.90 Å from the H"], "height_over_the_clean_face's_outermost_heavy_atom_ang": 0.0, "binding_energy_eV": {"r²SCAN": 401.63, "HSE06": 401.67, "PBEsol": 401.7}, "shifts": [{"from": "the substrate's own line", "eV": {"r²SCAN": 1.21, "HSE06": 1.24, "PBEsol": 1.14}, "initial-state_part_in_r²SCAN_eV": 0.99, "final-state_part_in_r²SCAN_eV": 0.22}], "in_r²SCAN": {"bader_charge_without_and_with_the_hole_e": [-2.01, -1.61], "correction_for_the_hole's_images_already_included_eV": 2.16}}], "agreement_of_the_functionals": {"shifts_whose_sign_they_agree_on": 4, "shifts_whose_sign_they_disagree_on": 0, "their_mean_span": "0.17 eV, or 7% of the shifts' mean size"}, "clean_face's_top_atoms'_binding_energies_in_r²SCAN_eV": ["N bonded to 2 H and Si, 0.0 Å deep: 402.16", "Si bonded to 4 N, 1.4 Å deep: 104.83", "N bonded to H and 2 Si, 1.5 Å deep: 400.95", "N bonded to 3 Si, 1.2 Å deep: 400.59", "Si bonded to 4 N, 2.9 Å deep: 104.71", "N bonded to 3 Si, 2.9 Å deep: 400.64"], "structure": {"about": "In Å, with z along the outward normal. The atoms with lines are numbered, and the rest of the species and the slab's nearest atoms follow.", "cell_ang": [[13.158, 0.0, 0.0], [-6.579, 11.395, 0.0], [0.0, 0.0, 22.0]], "atoms": ["Si1 0.00 0.00 0.00", "Cl2 -0.15 -1.70 1.17", "N3 -0.79 -0.31 -1.45", "Cl -0.83 1.59 1.07", "H -0.90 -1.31 -1.67", "Si -1.18 0.63 -2.86", "H 1.66 0.25 -2.18", "H -2.11 3.16 -0.60", "N -0.51 2.20 -2.68", "N -2.87 0.84 -2.94", "N -0.51 -2.68 -2.92", "H 0.29 -2.81 -2.30", "N -0.76 -0.23 -4.31", "H 1.13 3.07 -0.58", "H -3.21 1.50 -2.25", "H -3.96 -0.27 -1.29", "N 1.88 0.87 -2.95", "Si -0.03 -1.80 -4.32", "H 1.14 -4.50 -0.60", "N -2.56 3.49 -1.44"]}, "run_times": ["the ground state of a slab in VASP, in PBEsol and then r²SCAN and then HSE06, with its answer to a field (161 atoms): 1,831 s on 16 vCPUs (Intel Xeon).", "a core hole of a slab in VASP, in PBEsol and then r²SCAN and then HSE06, 3 runs (161 atoms): 1,345 to 1,923 s each on 16 vCPUs (AMD EPYC, Intel Xeon)."]}